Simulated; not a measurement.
{"formula": "MnFeGa", "space_group": "Pnma", "property": "altermagnetism and spin splitting", "method": {"name": "r²SCAN", "program": "The DFT code and BoltzTraP2 26.3.1", "known_error": "Its classing of a given order agreed with a second analysis for all 137 antiferromagnets in our tests, and r²SCAN overstated the largest splitting by 40% in the one metal that we set against photoemission (Yang et al., arXiv:2405.12575)."}, "notes": ["In the calculated order, spins are opposed in all of the Mn–Mn pairs at 2.59 Å and in none of the Fe–Mn pairs at 2.62 Å. The real crystal's pattern can be another.", "The remaining notes are on the crystal's structure and ground state.", "r²SCAN puts the magnetic metals Cr, Fe and Co too low in energy beside many of their compounds, so one that has been made can seem unstable, most of all where that element is among its competing phases.", "r²SCAN can give a metal moments that are too large, or that the real one lacks, and can choose the wrong order.", "r²SCAN's large moments on Mn made several metals' volumes over 5% too large in our tests."], "caution": "The crystal's structure or ground state is in some doubt; see the notes after the results.", "values": {"is_altermagnet": true, "largest_spin_moment_within_a_sphere_μB": 3.44, "wave_type": "d", "mean_splitting_in_the_top_1_eV_of_filled_states_eV": 0.047, "mean_splitting_in_the_bottom_1_eV_of_empty_states_eV": 0.095, "largest_splitting_in_those_filled_states_eV": 0.385, "largest_spin_polarisation_of_a_current_percent": 18, "is_clearly_below_other_sorts_of_order": null, "best_other_order_less_best_altermagnet_meV_per_magnetic_atom": 11}, "structure": {"cell": {"a": 5.172, "b": 4.162, "c": 7.314}, "sites": [["Mn", "4c", 0.0086, 0.25, 0.2395], ["Fe", "4c", 0.2076, 0.25, 0.9153], ["Ga", "4c", 0.22, 0.25, 0.5833]], "relaxed_in": "r²SCAN", "starting_structure": "a calculated one from the Alexandria database"}, "ground_state": {"method": "r²SCAN", "program": "dft", "energy_above_hull_meV_per_atom": 68, "magnetic_order": "antiferromagnetic"}, "notes_on_the_results": {"notes": ["It is an altermagnet, of d-wave type. No translation or inversion takes one spin's atoms to the other's, but a twofold screw rotation does. So the two spins' bands are split, with a sign that changes across two surfaces through Γ. Of the orders that were searched, the best that isn't an altermagnet lies 11 meV per Mn or Fe atom higher. That compares the best order of each sort on the structure and k-points of the search's rougher runs, and so leaves out what each gains by relaxing. An order that alternates from cell to cell is no altermagnet. For each of the 7 distinct ways to double the cell, the one that is most like this order was also run, with no atom moved from this order's own relaxed structure. The lowest of those, which alternates across the (001) planes, lies 58 meV per Mn or Fe atom higher. The energy that is given for the best other order counts the lowest of the doubled cells too.", "The splittings leave out spin–orbit coupling, and are between each band and the same band of the other spin at its k-point. A mean splitting is over a mesh of 1,009 k-points that is skewed to keep off the planes where symmetry allows no splitting. The largest splitting found in the top 1 eV of the filled states is 0.39 eV, between −0.01 and +0.37 eV from the Fermi level, at a point near k = (0.35, 0.32, 0.22). Bands are paired in order of energy, which understates a splitting where they cross. By BoltzTraP2, at 300 K and with one relaxation time for both spins, a current is polarised by up to 18%, one way roughly along [3 0 2] and the other way roughly along [3 0 −2]. Here k is in the reciprocal axes of the conventional cell.", "The remaining notes are on the crystal's structure and ground state.", "Another structure of this formula, one from OQMD in space group Pnma too but with its atoms arranged differently, lies 55 meV per atom below the crystal."]}, "run_times": {"this_property": ["r²SCAN single point with band energies (12 atoms, 560 k-points, bands at 504 k-points, spin-polarised): 49 s on 16 vCPUs (Intel Xeon).", "BoltzTraP2, band interpolation and Boltzmann transport for one spin (12 atoms, 9 bands, 371 irreducible k-points): 2 s on 16 vCPUs (AMD EPYC).", "r²SCAN single point, 8 runs (spin-polarised): from 17 s (12 atoms, 288 k-points) to 83 s (24 atoms, 144 k-points) on 16 vCPUs (Intel Xeon), summing to 6.8 min.", "Together these used 2.0 vCPU-hours."]}}